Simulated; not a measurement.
{"title": "F• breaking the Ge–Si back bond of (*Si)₂(*SiF)GeF, from the Ge side, on Si₀.₅Ge₀.₅(100)-(2×1), with one F on each dimer atom, at site 3", "sort": "a radical's attack on a back bond", "process": "chemical etching, by neutral molecules or atoms in a vacuum, with no ions, light or solvent", "equation": "(*Si)₂(*SiF)GeF + F(g) → (*Si)(*SiF)GeF₂ + *Si•", "notation": "A star marks an atom that is bound to the rest of the solid, a dot a dangling bond, and (g) one molecule or atom in the gas.", "surface": "Si₀.₅Ge₀.₅(100)-(2×1), with one F on each dimer atom. It was made from the H-ended face, with F in place of each H.", "molecules": ["F, fluorine atom"], "series": [{"series": "A radical breaks one of a surface atom's bonds (the surface: Si₀.₅Ge₀.₅(100)-(2×1), with one F on each dimer atom; the site: 3; the bond: to *Si (a back bond); the atom's end groups: F; the atom's bonds to the solid: 3; the atom that the radical attacks: the reacting one)", "what_changes": "the etchant", "here": "F"}, {"series": "A radical breaks one of a surface atom's bonds (the etchant: F; the surface: Si₀.₅Ge₀.₅(100)-(2×1), with one F on each dimer atom; the site: 3; the atom's end groups: F; the atom's bonds to the solid: 3; the atom that the radical attacks: the reacting one; the kind of bond: one to the solid)", "what_changes": "the bond", "here": "to *Si (a back bond)"}, {"series": "A radical breaks one of a surface atom's bonds (the etchant: F; the atom's end groups: F; the atom's bonds to the solid: 3; the atom that the radical attacks: the reacting one; the kind of bond: one to the solid)", "what_changes": "the surface and its site, and where an atom has unlike bonds the one that breaks", "here": "Si₀.₅Ge₀.₅(100)-(2×1), with one F on each dimer atom; site 3; (*Si)₂(*SiF)GeF; bond to *Si (a back bond)"}, {"series": "A radical breaks one of a surface atom's bonds (the etchant: F; the surface: Si₀.₅Ge₀.₅(100)-(2×1), with one F on each dimer atom; the site: 3; the atom's end groups at first: F; the atom that the radical attacks: the reacting one; the kind of bond: one to the solid; the earlier steps' gas: F₂)", "what_changes": "the number of earlier steps on that atom, and where an atom has unlike bonds the one that breaks", "here": "0, (*Si)₂(*SiF)GeF, bond to *Si (a back bond)"}, {"series": "A radical breaks one of a surface atom's bonds (the etchant: X; the surface: Si₀.₅Ge₀.₅(100)-(2×1), with one X on each dimer atom; the site: atom 50, (*Si)₂(*SiX)GeX; the bond: to *Si (a back bond); the atom's end groups: X; the atom's bonds to the solid: 3; the atom that the radical attacks: the reacting one)", "what_changes": "the halogen X", "here": "F"}], "method": {"slab": "The slab was cut from the bulk crystal, with 7 atomic layers and an H-capped back. The lowest 2 layers and their H are held. For this record DFT relaxed all but the 32 held atoms of the slab's 80 (Ge₂₈Si₂₈H₁₆F₈), in a periodic cell of 11.07 by 11.07 Å at 90° (1.22 nm²) that is 25 Å high.", "dft": "Plane-wave PAW DFT, with a cutoff of 570 eV (around which the plane waves fade out), a 2×2 mesh of k-points shifted from Γ by 0.5 and 0.5 of a step, Gaussian smearing of 0.01 eV and a dipole correction. Each gas is one molecule in a box, at the same cutoff. Structures were converged on r²SCAN+rVV10's own forces, to 0.03 eV/Å unless a doubt says otherwise, by our optimiser, in which a learned potential only chooses the next point. Each energy is then a single point with a search for lower electronic states, magnetic ones included. The values in HSE06-D3(BJ), rev-vdW-DF2 and RPBE are such single points on r²SCAN+rVV10's structures, and not those methods' own minima or saddles. RPBE has no dispersion term, so can put a state that dispersion binds, as it does a large adsorbed molecule, far too high.", "search": "Paths were searched with the potential PET-MAD (PET-MAD-S 1.6, learned from r²SCAN without spin), with D3(BJ) added. From 2 choices of reacting atoms it relaxed 100 poses with the bonds half made, tried to climb from 8 of them to saddles, and drove the bonds from 26 other starts, and found 19 paths, repeats included. The lowest paths, if any, were then tried in DFT. A lower path, or another reaction altogether, may exist. Any barrier between the gas and the path's start wasn't searched for in DFT. Beside those counts, a second search from 24 new starts, with another learned potential, offered DFT no further path. Paths that begin after some other reaction were refused. That was so for 11 of the first search's tries, so another reaction may come first. The lowest product was also sought by a second search, from new starts. Products with no other broken bond were also sought from every side of the bond. The searches for paths gave DFT none of this step. In a further try DFT led the etchant to the bond along 5 open lines, which PET-MAD had helped to choose. On a line, one of the etchant's atoms was held near points 0.2 Å apart while the rest relaxed roughly, and was then let go. Saddles were sought freely from the humps of any line that ended as asked. Of 5 starts, 2 gave the step's new bonds with no other change, and 3 took the etchant to another atom or bond. The path that is given came from that try.", "clusters": "A value “on a cluster” is the slab's in HSE06-D3(BJ), plus the named method's less HSE06-D3(BJ)'s on H15F2Ge3Si6, which is cut from each structure around the reacting atoms, with H on its 15 cut bonds. A gas is its own cluster. Those runs are the DFT code's, all-electron and scalar-relativistic, with the functionals in x2c-TZVPPall with added diffuse functions, and with no counterpoise correction. Whatever the cluster leaves out, such as most of a molecule's binding by dispersion, stays the hybrid's. As a test of the cut, the change from r²SCAN+rVV10 to HSE06-D3(BJ) in the reaction energy differs by 0.05 eV between cluster and slab, or 2% of that value.", "zero_point_terms": "They are harmonic, from the vibrations of 9 atoms at and around the reacting bonds, with all the others held.", "warnings": "The optimiser's points go through the program's interface for dynamics, which can warn of a trajectory's energy whenever the search jumps to an unrelated structure. A real change of electronic state at a given structure shows against its single point, and is then listed as a doubt."}, "known_errors": ["For five abstractions of H from silanes and germane by H or Br atoms in the gas, whose measured activation energies are 0.03 to 0.22 eV, r²SCAN+rVV10 and HSE06-D3(BJ) gave no barrier, and CCSD(T) on r²SCAN+rVV10's paths was 67% too low, so all missed our mark. The highest step of one atom's removal didn't predict the measured activation energies of eight whole etches of Si and SiO₂, and missed our mark. Three of those, all by halogens or their atoms, had a stage for which no path to a stable product was found, and the other five were off by 0.8 eV on average (about 80%).", "In a random 44 steps with a whole barrier, a harder search from another seed moved that by a mean 0.04 eV (3%), and lowered no highest saddle by over 0.05 eV, but in two it found only a barrier 0.3 or 0.5 eV (5 or 48%) higher. Of eight with a partial or stray path, it lowered one by 1.05 eV (75% of those barriers' mean). Of 11 with no barrier, it gave a saddle in one. ", "Energies are electronic ones, extrapolated to no smearing, with no zero-point, thermal or entropy terms and no spin–orbit coupling. They hold for this slab and coverage, and the slab's size wasn't varied for this case."], "doubts": ["Semilocal DFT spreads an unpaired electron too widely, which usually lowers a radical's barriers, and can remove them.", "The alloy is one random arrangement, with each layer half Ge and every dimer Si–Ge, whereas Ge gathers at a real face.", "Some of these results are doubtful; see the notes after them."], "reacting_bonds": {"mechanism_searched": "The radical binds to the reacting Ge atom, and the bond parts. An attack on the bond's other atom is another step.", "site_and_mechanism": "directly", "bonds_to_form": ["Ge50–F81"], "bonds_to_break": ["Ge50–Si42"]}, "outcome": "No barrier was found along this path. DFT followed it to the reacted state. It starts 0.14 eV below the reactants apart, with the gas's nearest atom 3.0 Å from one of the surface's. The etchant was led in along one line, and was let go 2.2 Å from the atom at which it was aimed. From any point to a later one the energy rose by no more than 0.01 eV. A free etchant may well be drawn to another atom first.", "values": [{"quantity": "barrier from the path's start to its end", "definition": "No saddle was found, in r²SCAN+rVV10. The other methods didn't test that.", "eV": {"r²SCAN+rVV10": 0.0}}, {"quantity": "reaction energy", "definition": "The energy of the path's end less that of the reactants apart. It's negative where the step releases energy. The product is the minimum in which this path ends, and may not be the lowest.", "eV": {"r²SCAN+rVV10": -2.96, "HSE06-D3(BJ)": -2.67, "rev-vdW-DF2": -3.11, "RPBE": -2.64, "ωB97M-V on a cluster": -2.73}, "agreement": "The slab's 3 methods with dispersion agree on the sign, and span 0.44 eV, or 15% of r²SCAN+rVV10's value. RPBE, without dispersion, has the same sign as r²SCAN+rVV10.", "zero_point_term_to_add_eV": {"r²SCAN+rVV10": 0.04}}], "notes": ["A separate search over sites and conformers found no product of this equation alone that lies more than 0.05 eV below this path's.", "RPBE's values are less sure, since the program warned of the path's end (changed spin)."], "states": {"about": "All of these are r²SCAN+rVV10's, unless a key names another method. An atom's number is its place in the cell, and a bonded neighbour is any atom within about 1.3 times the sum of the covalent radii, which at a saddle can be a mere contact. Energies count from the surface before the step, with any arriving gas far away. Bader's charges are left out where their basins were doubtful, and on a slab with covalent bonds between like atoms, where their signs can mislead. Löwdin's are on another scale, and are too positive by the electrons that their orbitals miss, as their mean shows. Atoms' moments are Hirshfeld's. A slab's gap and edges are those of the whole thin slab at its k-points, surface states and underside included, so they aren't the material's own. Those points omit Γ, so they can overstate even the slab's gap, and serve only to compare states. The dipole is the whole cell's, and is positive where its positive end is on top.", "in_order": [{"state": "the surface before the step", "is": "a minimum", "lengths_Å": {"Ge50–Si42": 2.41}, "bonded_neighbours_Å": {"Si42": "Si49 2.36, Si37 2.37, Si34 2.37, Ge50 2.41", "Ge50": "F74 1.74, Si47 2.40, Si42 2.41, Si53 2.46"}, "loewdin_charges_e": {"Si42": -0.03, "Ge50": 0.53, "mean of all atoms": 0.04}, "gap_eV": {"r²SCAN+rVV10": 1.4, "HSE06-D3(BJ)": 1.82}, "band_edges_from_the_vacuum_eV": {"r²SCAN+rVV10": {"highest_filled": -7.02, "lowest_empty": -5.61}, "HSE06-D3(BJ)": {"highest_filled": -7.36, "lowest_empty": -5.54}}, "dipole_e_Å": -1.38}, {"state": "the arriving gas", "is": "an atom of F", "bonded_neighbours_Å": {"F81": "none"}, "loewdin_charges_e": {"F81": 0.0, "mean of all atoms": 0.0}, "moments_muB": {"molecule": 1.0, "F81": 1.0}}, {"state": "the path's start", "is": "no minimum, but the outer end of the line along which the etchant was led", "energy_eV": -0.14, "lengths_Å": {"Ge50–F81": 4.27, "Ge50–Si42": 2.41}}, {"state": "the path's end", "is": "a minimum", "energy_eV": -2.96, "lengths_Å": {"Ge50–F81": 1.76, "Ge50–Si42": 3.2}, "bonded_neighbours_Å": {"Si42": "Si37 2.34, Si49 2.34, Si34 2.35", "Ge50": "F74 1.74, F81 1.76, Si47 2.42, Si53 2.44", "F81": "Ge50 1.76"}, "loewdin_charges_e": {"Si42": 0.0, "Ge50": 0.95, "F81": -0.47, "mean of all atoms": 0.04}, "moments_muB": {"cell": 1.0, "Si42": 0.46}, "gap_eV": {"r²SCAN+rVV10": 0.62, "HSE06-D3(BJ)": 0.94}, "dipole_e_Å": -1.47}]}, "structures": {"about": "Positions in Å of the reacting groups and the atoms that hold them, with the vacuum along +z. The minima and saddles are r²SCAN+rVV10's. The slab is periodic in its plane, so two bonded atoms may be printed a cell apart.", "the path's start": "Si34 5.54 8.31 12.61; Si37 8.28 5.54 12.38; Si42 6.96 6.85 13.83; Si47 9.77 9.65 13.92; Si49 6.04 5.11 15.13; Ge50 8.81 7.77 15.07; Si53 10.54 6.03 15.16; F74 8.29 8.20 16.67; F81 9.98 8.47 19.12", "the path's end": "Si34 5.52 8.31 12.60; Si37 8.30 5.56 12.38; Si42 6.91 6.83 13.77; Si47 9.77 9.65 13.94; Si49 6.05 5.13 15.14; Ge50 9.34 7.91 15.57; Si53 10.65 5.88 15.18; F74 7.84 7.88 16.45; F81 10.44 8.50 16.81"}, "notes_on_the_results": {"doubts": ["The program warned of the electronic state or energy of the path's end (changed spin)."]}, "run_times": ["r²SCAN+rVV10 relaxation, with the learned potential PET-MAD choosing the steps, 7 runs (80 to 81 atoms): 42 to 2,986 s each on 16 vCPUs (AMD EPYC, AMD EPYC 9755, Intel Xeon).", "r²SCAN+rVV10 single point, with a search for lower electronic states, 11 runs (80 to 81 atoms): 64 to 916 s each on 16 vCPUs (AMD EPYC, Intel Xeon).", "search for the step's paths with the learned potential PET-MAD and D3(BJ), 2 runs (81 atoms): 318 to 1,691 s each on 16 vCPUs (AMD EPYC, Intel Xeon).", "starts for a second search with the learned potential PET-MAD and D3(BJ), 2 runs (81 atoms): 61 to 64 s each on 8 vCPUs (AMD EPYC).", "searches for saddles and their ends with a learned potential, and not DFT, 2 runs (81 atoms): 21 to 72 s each on one shared H100.", "r²SCAN+rVV10 relaxation of a molecule in the DFT code, with the learned potential PET-MAD choosing the steps (1 atoms): 19 s on 8 vCPUs (AMD EPYC).", "r²SCAN+rVV10 single point of a molecule in the DFT code, with a search for lower electronic states (1 atoms): 22 s on 8 vCPUs (AMD EPYC).", "r²SCAN+rVV10 search for saddles and their ends in the DFT code, with the learned potential PET-MAD choosing the steps, 2 runs (81 atoms): 6,302 to 7,766 s each on 16 vCPUs (AMD EPYC, Intel Xeon).", "search for the lowest product with the learned potential PET-MAD and D3(BJ) (81 atoms): 165 s on 16 vCPUs (Intel Xeon).", "rev-vdW-DF2 single point of a molecule in the DFT code, with a search for lower electronic states (1 atoms): 17 s on 8 vCPUs (AMD EPYC).", "RPBE single point of a molecule in the DFT code, with a search for lower electronic states (1 atoms): 8 s on 8 vCPUs (AMD EPYC).", "HSE06-D3(BJ) single point of a molecule in the DFT code, with a search for lower electronic states (1 atoms): 10 s on 8 vCPUs (AMD EPYC).", "rev-vdW-DF2 single point, with a search for lower electronic states, 4 runs (80 to 81 atoms): 61 to 149 s each on 16 vCPUs (AMD EPYC, Intel Xeon, Intel Xeon 6975P-C).", "RPBE single point, with a search for lower electronic states, 4 runs (80 to 81 atoms): 66 to 146 s each on 16 vCPUs (AMD EPYC, AMD EPYC 9R45).", "HSE06-D3(BJ) single point, with a search for lower electronic states (80 atoms): 24 s on one H200.", "HSE06-D3(BJ) single point, with a search for lower electronic states, 2 runs (81 atoms): 800 to 2,280 s each on 16 vCPUs (Intel Xeon, Intel Xeon 6975P-C).", "r²SCAN+rVV10 force constants by finite differences in the DFT code, 5 runs (80 to 81 atoms): 330 to 2,119 s each on 16 vCPUs (AMD EPYC, Intel Xeon, Intel Xeon 6975P-C).", "r²SCAN+rVV10 force constants by finite differences in the DFT code (1 atoms): 24 s on 8 vCPUs (AMD EPYC).", "single points on a second search's paths with the learned potential PET-MAD and D3(BJ) (81 atoms): 26 s on 4 vCPUs (Intel Xeon).", "search for open lines to the bond with the learned potential PET-MAD and D3(BJ) (81 atoms): 377 s on 16 vCPUs (Intel Xeon).", "r²SCAN+rVV10 search for a direct attack in the DFT code, with the learned potential PET-MAD choosing the steps, 5 runs (81 atoms): 2,885 to 10,493 s each on 16 vCPUs (Intel Xeon).", "first guesses at the step's saddles with the learned potential PET-MAD and D3(BJ) (81 atoms): 123 s on 16 vCPUs (AMD EPYC).", "relaxations with a learned potential, and not DFT (81 atoms): 27 s on one shared H100.", "checks of the proposed structures with the learned potential PET-MAD and D3(BJ) (81 atoms): 28 s on 8 vCPUs (AMD EPYC).", "search for an intact product with the learned potential PET-MAD and D3(BJ) (81 atoms): 205 s on 16 vCPUs (Intel Xeon).", "HSE06-D3(BJ) single point, with a search for lower electronic states (81 atoms): 24 s on one H100.", "single points of a molecule or a capped cluster in HSE06-D3(BJ), ωB97M-V, r²SCAN+rVV10, in a triple-zeta basis, in the DFT code, 3 runs (1 to 26 atoms): 3 to 75 s each on 8 vCPUs (AMD EPYC, AMD EPYC 9755)."]}